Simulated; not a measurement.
{"formula": "CsAgTe", "space_group": "P-6m2", "property": "effective masses", "method": {"name": "r²SCAN+rVV10 without spin–orbit coupling or phonons, as the bare bands' conductivity masses, averaged over each edge's carriers at 300 K", "program": "The DFT code and BoltzTraP2 26.3.1", "known_error": "In our tests against HSE06 with spin–orbit coupling, r²SCAN's mean masses were 8% off for the electrons of 12 semiconductors and 13% off for the holes of nine, which were mostly too light."}, "notes": ["A carrier's mass is the harmonic mean over directions.", "The distance to the next band is the least at one k-point, among the states within 0.1 eV of the edge.", "Spin–orbit coupling on its heavy atoms can change the masses markedly.", "Spin–orbit coupling splits a degenerate valence top, and can make the holes' density-of-states mass lighter.", "The remaining notes are on the crystal's structure and ground state.", "r²SCAN+rVV10 puts Cu's and Ag's filled d levels too high, so such a compound's gap is typically 0.6 to 1.1 eV too narrow, and can close.", "With spin–orbit coupling a gap in r²SCAN+rVV10 is usually too narrow, so it needn't be nearer the real one than the gap without."], "structure": {"cell": {"a": 4.802, "c": 5.504}, "sites": [["Cs", "1a", 0, 0, 0], ["Ag", "1d", "1/3", "2/3", 0.5], ["Te", "1f", "2/3", "1/3", 0.5]], "relaxed_in": "r²SCAN+rVV10", "starting_structure": "a calculated one from the Alexandria database"}, "values": {"electron_mass_mₑ": 0.13, "electron_masses_by_direction_mₑ": {"in the ab plane": 0.092, "along c": 0.48}, "electron_density_of_states_mass_mₑ": 0.15, "effective_density_of_conduction_states_at_300_K_per_cm3": 1.5e+18, "conduction_bottom_at": "Γ", "distance_to_the_next_conduction_band_eV": 1.35, "hole_mass_mₑ": 0.41, "hole_masses_by_direction_mₑ": {"in the ab plane": 0.28, "along c": 6.6}, "hole_density_of_states_mass_mₑ": 1.2, "effective_density_of_valence_states_at_300_K_per_cm3": 3.1e+19, "valence_top_at": "A", "distance_to_the_next_valence_band_eV": 0.0}, "ground_state": {"method": "r²SCAN+rVV10", "program": "dft", "energy_above_hull_meV_per_atom": 0, "magnetic_order": "none"}, "notes_on_the_results": {"notes": ["Two bands meet at the valence top, to within 5 meV."]}, "run_times": {"this_property": ["r²SCAN+rVV10 single point with band energies, 6 runs (3 atoms, 294 k-points): from 8 s (bands at 84 k-points) to 14 s (bands at 320 k-points) on 4 vCPUs (Intel Xeon), summing to 66 s.", "BoltzTraP2, band interpolation and Boltzmann transport (3 atoms, 3 bands, 362 irreducible k-points): 32 s on 4 vCPUs (Intel Xeon).", "Together these used 6.5 vCPU-minutes."]}}